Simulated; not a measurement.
{"formula": "ReF5", "space_group": "C2/c", "property": "magnetic ground state among collinear orders", "method": {"name": "r²SCAN+rVV10", "program": "dft", "known_error": "On insulators without a U in our tests, it told rightly whether a magnet has a net moment or is an antiferromagnet in 124 of 135, missed measured ordered moments by 0.4 μB on average, and gave an order to 9 of 22 that really have none. Its competing phases and elements may have used any of our builds. Put on one zero, their energies agreed within 0.13 meV per atom in nine of ten, but about one magnetic run in fifty ended in another state."}, "notes": ["The moments are spins alone, and a site's is that within a sphere whose radius is about 0.4 of its atom's shortest bond. That holds only a third to three quarters of a 4d or 5d ion's spin.", "A label such as F2 counts that element's sites, in the structure's order.", "The values with spin–orbit coupling rest on a further run, with no atom moved and the spins started along c. All the others leave it out.", "Without a U, the gap in r²SCAN+rVV10 of a compound with moments on an open d shell can be several times too narrow.", "With spin–orbit coupling a gap in r²SCAN+rVV10 is usually too narrow, so it needn't be nearer the real one than the gap without.", "The magnetic orders were compared without spin–orbit coupling, which is strong on Re, and can change which is lowest."], "caution": "Some of these results are doubtful; see the notes after them.", "values": {"magnetic_order": "antiferromagnetic", "kind_of_order_is_decided_in_this_method": true, "net_moment_μB_per_formula_unit": 0.0, "site_moments_μB": {"Re": [0.84, -0.84], "F2": [0.07, -0.07], "F3": [0.07, -0.07]}, "with_spin_orbit": {"sizes_of_spin_moments_μB": {"Re": 0.81}}, "without_it_on_the_same_k_points": {"sizes_of_spin_moments_μB": {"Re": 0.84}}, "list_of_orders": [{"order": "the ground state's order (spins opposed in all of the Re–Re pairs at 3.71 Å, none at 4.85 Å and half at 5.30 Å)", "energy_meV_per_magnetic_atom": -19.1}, {"order": "spins opposed in all of the Re–Re pairs at 3.71 Å, all at 4.85 Å and half at 5.30 Å", "energy_meV_per_magnetic_atom": -19.1}, {"order": "spins opposed in half of the Re–Re pairs at 3.71 Å, none at 4.85 Å and 1/4 at 5.30 Å", "energy_meV_per_magnetic_atom": -10.2}, {"order": "spins opposed in half of the Re–Re pairs at 3.71 Å, none at 4.85 Å and 3/4 at 5.30 Å", "energy_meV_per_magnetic_atom": -10.1}, {"order": "parallel spins", "energy_meV_per_magnetic_atom": 0}]}, "structure": {"cell": {"a": 9.412, "b": 4.855, "c": 7.434, "beta": 113.49}, "sites": [["Re", "4a", 0, 0, 0], ["F", "4e", 0, 0.1532, 0.25], ["F", "8f", 0.0925, 0.3139, 0.9551], ["F", "8f", 0.193, 0.1514, 0.6403]], "relaxed_in": "r²SCAN+rVV10", "starting_structure": "a calculated one from the Alexandria database"}, "ground_state": {"method": "r²SCAN+rVV10", "program": "dft", "energy_above_hull_meV_per_atom": 18}, "notes_on_the_results": {"notes": ["By their coarse meshes of k-points, the list's energies can be several meV off.", "The crystal's relaxation moved far from the starting structure.", "Spins are opposed in all of the Re–Re pairs at 3.72 Å and in none at 4.85 Å. The spins form alternating (001) layers, 3.4 Å apart.", "This is the lowest state found from 15 collinear starts. The list's distances and energies, per Re, are from rougher runs with fewer k-points, on the structure relaxed from parallel spins. With the two compared states relaxed and with the full k-points, this state lies 21 meV per Re below parallel spins. The list leaves out further states, from −10.1 up."]}}